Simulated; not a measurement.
{"formula": "BeO", "space_group": "P6_3mc", "property": "point defect", "of": {"defect": "Ga on Be's site"}, "method": {"name": "r²SCAN supercell at one k-point, searched from several starting structures in PBEsol, corrected for its size, and set against HSE06's band edges, with the energies of the states that are stable or nearly so from a larger supercell of 224 atoms", "program": "VASP 6.6.1, with our DFT code for the band edges and the permittivity, and pydefect 0.10.1 for the correction", "known_error": "Twenty donors' levels were 0.15 eV from measured ones on average, but the seven deeper than 0.1 eV were 0.4 off and the worst 1.4; formation energies were 0.5 eV off for Schottky and Frenkel pairs, nearly all in halides, and a like calculation of neutral oxygen vacancies was 0.8 eV off; those tests had no larger supercell."}, "notes": ["Charges from +1 to −3 were calculated, in a supercell of 104 atoms whose images lie 9.7 Å apart. There, at one mean-value k-point, away from Γ, VASP relaxed 17 defect structures with PBEsol, and then, with r²SCAN, the best at each charge that the defect held. A relaxation stops, often at its first step in the second functional, once it is predicted to gain under 4 meV more in the first or 8 meV in the second, and that gain is counted. One that runs out of steps may have up to 50 meV left. The size correction (after Kumagai and Oba) uses a static permittivity of 6.7 to 7.5 by axis.", "The remaining notes are on the crystal's structure and ground state.", "The gap in r²SCAN is typically 20 to 30% too narrow, by our tests."], "caution": "Some of these results are doubtful; see the notes after them.", "values": {"host_band_gap_eV": 9.57, "stable_charges": [1, -1, -3], "transition_levels": [{"charges": "+1/-1", "above_valence_band_eV": 7.07, "below_conduction_band_eV": 2.5}, {"charges": "-1/-3", "above_valence_band_eV": 8.83, "below_conduction_band_eV": 0.75}], "formation_energy_with_fermi_level_at_valence_band_top_eV": {"+1": -2.63, "0": 4.56, "-1": 11.51, "-2": 20.61, "-3": 29.16}, "formation_energy_with_fermi_level_in_mid_gap_eV": 2.15, "growth_for_these_energies": {"favours_the_defect": "most", "chemical_potentials_from_elements_at_0_K_eV": {"Ga": -0.18, "Be": -2.6}, "in_equilibrium_with": ["solid GaO from our own calculations"]}, "capture_of_a_carrier": {"charge_before": -1, "captures": "hole", "zero_phonon_line_eV": 6.95, "relaxation_energy_eV": 1.83, "mean_phonon_energy_meV": 82, "huang_rhys_factor": 22.4, "classical_barrier_to_nonradiative_capture_eV": 3.6, "emission_peak_if_radiative_eV": 5.13, "emission_width_at_300_K_eV": 0.95}}, "structure": {"cell": {"a": 2.691, "c": 4.37}, "sites": [["Be", "2b", "1/3", "2/3", 0], ["O", "2b", "1/3", "2/3", 0.3777]], "relaxed_in": "r²SCAN", "starting_structure": "a measured one from the Crystallography Open Database"}, "ground_state": {"method": "r²SCAN", "program": "our DFT code", "energy_above_hull_meV_per_atom": 0, "magnetic_order": "none"}, "notes_on_the_results": {"notes": ["Aligned by the mean electrostatic potential, HSE06's valence-band top lies 0.88 eV below r²SCAN's, and its conduction-band bottom 0.12 eV above r²SCAN's, whose gap is 8.58 eV with the supercell's settings. Unless it is said below, a deep level stays put while those edges move, so its depth changes by that edge's shift.", "With r²SCAN, VASP also relaxed the states that are stable or nearly so in a larger supercell, of 224 atoms whose images lie 12.5 Å apart, and corrected them likewise. That changed their energies by −0.05 eV at +1, −0.07 eV at 0, −0.13 eV at −1, −0.26 eV at −2 and −0.77 eV at −3. The results include those changes, while the structures, the relaxation that follows a capture and any other state's energy are the first cell's. Counting from the valence-band top, the first cell alone gave (+1/−1) at 7.11 eV; (−1/−3) at 9.15 eV. A still larger cell might move (−1/−3) by up to as much again, either way.", "The level (+1/−1) takes more than one electron at once (negative U), and there the charge 0 lies 0.12 eV higher. The level (−1/−3) takes more than one electron at once (negative U), and there the charge −2 lies 0.27 eV higher.", "At a charge of +1, it has 4 O at 1.81 Å, where Be had 4 O at 1.64 Å. At a charge of −1, it has 4 O at 2.02 to 2.30 Å, where Be had 4 O at 1.64 Å, and one O atom has moved 0.8 Å away from the defect's site. At a charge of −3, it has 4 O at 2.04 to 2.42 Å and 4 Be at 2.23 to 2.38 Å, where Be had 4 O at 1.64 Å, and lies 0.3 Å off the site, and one O atom has moved 0.8 Å away from the defect's site.", "At a charge of −1 the defect can capture a hole from the valence-band top, which frees 6.95 eV. The atoms then move, by 2.2 amu^½ Å in mass-weighted distance, and give 1.83 eV to phonons, so the emission peaks at 5.13 eV. Of that relaxation, 0.43 eV is the correction for the cell's size, mostly for the ions' polarisation beyond it. The motion and its forces are only those within the cell. By the forces that set off that motion, the phonons' mean energy is 82 meV, and so the Huang–Rhys factor is 22. That makes the band 0.91 eV wide at half its height in the cold, and 0.95 eV at 300 K. The two states' parabolas cross 3.6 eV up, which is the classical barrier to capture without light. Any error in HSE06's gap passes into these energies. This capture is at the level (0/−1), 6.95 eV above the valence-band top and 2.62 eV below the conduction-band bottom. That isn't among the levels above, since the state at a charge of 0 misses being stable by 0.12 eV where it comes nearest. In that state, with one unpaired electron and 57% of the atoms' spin on one Ga and one O, it has 4 O at 1.93 to 1.98 Å, where Be had 4 O at 1.64 Å. Stiff modes rule the phonons' mean energy, so the Huang–Rhys factor is a lower bound. The hole is taken from its band's edge, though by this method it first traps itself in this crystal, by 0.62 eV, which would lower the zero-phonon line by as much. In our tests in GaN, this method's emission peaks were 0.15 to 0.9 eV too low.", "O₂ is taken as no richer than at 1000 K and 1 bar, and all else is at 0 K. With the Fermi level less than 2.63 eV above the valence-band top its energy is below zero, so it would form until it had pushed the Fermi level back.", "The size correction reaches 2.2 eV in the first supercell, so the energy at a charge of −3 is less sure. Only the nearest neighbours are listed, so longer bonds may be left out. HSE06 often makes so wide a gap too narrow, by a few tenths of an eV or, in the widest, by over 2 eV, so levels may lie further from one edge or both than is given, and one just inside the true gap may be missed. The edges' error also passes into the formation energies of charged states, and of those with a shallow or localised carrier."]}, "run_times": {"this_property": ["Our DFT code, r²SCAN single point (4 atoms, 486 k-points): 7 s on 4 vCPUs (Intel Xeon Platinum 8259CL).", "Our DFT code, HSE06 single point (4 atoms, 245 k-points): 2 s on 16 vCPUs (AMD EPYC).", "Our DFT code, r²SCAN single point with band energies (4 atoms, 847 k-points, bands at 4 k-points): 4 s on 4 vCPUs (AMD EPYC).", "Our DFT code, r²SCAN DFPT Γ-point phonons, permittivity and Born charges with their ground state (4 atoms, 486 k-points, 486-point k-mesh for the density and further k-points of its own for the field's response): 9 s on 4 vCPUs (AMD EPYC).", "pydefect, finite-size charge corrections, 23 runs: 2 to 3 s each on 4 vCPUs, summing to 53 s.", "Its runs, timed or not, include those on the perfect crystal, and any on an element, but not those behind its hull of competing phases."]}}